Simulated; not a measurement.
{"step": "SiI4* → SiI3* + I*", "face": "Mo₅Si₃(110)", "about": "Part of a network of reactions for the thermal atomic layer deposition of Mo5Si3 on itself. The slab was cut from the crystal at rev-vdW-DF2's lattice (a = 9.661, c = 4.905 Å), and is 6.8 Å thick, with its lowest 39% of atoms held and Si outermost. In rev-vdW-DF2 it had the lowest surface energy of 18 endings of 3 low-index faces that aren't polar, each in its smallest cell, at chemical potentials midway between those of the film's equilibria with its two neighbouring solids. In rev-vdW-DF2's tests of this slab with Cl, CO and an adatom, a finer k-mesh than the energies' moved an energy of adsorption by up to 0.01 eV (0.7%), a wider cell (where the site was the same) by 0.010 eV (0.5%), and more held layers by 0.11 eV (5.8%), where the percentages are of those energies' mean size.", "method": "Plane-wave PAW DFT in our DFT code. rev-vdW-DF2 made the structures and vibrations, from starts that learned potentials proposed, and r²SCAN+rVV10, optB88-vdW and RPBE are single points on those structures. optB88-vdW is close kin to rev-vdW-DF2, so their agreement shows little, and RPBE has no dispersion, so it binds large fragments too weakly. A star marks what is adsorbed. Each fragment is alone in its cell on a clean face, where a film that grows is crowded and rough. Energies are electronic, with no zero-point energy unless they say so. The slab is Mo30Si24, with its lowest 21 atoms held, in a cell of 1.01 nm² by 22.5 Å, with a dipole correction. Its k-mesh is 2×2 shifted for structures and 3×3 for energies, which are extrapolated from a Gaussian smearing of 0.2 eV. Each energy had a search for lower electronic states. rev-vdW-DF2's also tested for a magnet, and the other methods have spin only where it found one. Wavenumbers are with the slab held still, so by the reduced mass the stretch of a bond to one of its atoms is too low, by up to about half where that atom is much the lighter. Reactants and products are each at their lowest found, and apart, from runs that aren't among those timed here. For a metal complex that any cycle doses, a whole silane, H2, O2, O3 and N2O, that is only among the forms in which it lands from the gas. Free molecules and solids were relaxed in rev-vdW-DF2 too, in cells and meshes of their own, and each method has one cutoff for them and the slab. Atoms count as bonded within 1.22 times the sum of their covalent radii plus 0.1 Å, and hollows of different stacking aren't told apart.", "search": "The learned potential PET-MAD began 18 scans and 40 guesses with the bonds half made, and refined the lowest, which it also tried at 24 other places. Another learned potential climbed from 32 copies of the lowest tops. DFT tried 3 of the lowest paths, and a lower one may exist. Moves between sites and conformers are taken to be faster than the step. One calculator jumped between all these structures, which is the likely cause of any warning on its trajectory's energy.", "known_errors": ["Against 15 barriers of small molecules on Ru, Rh, Ir and NiAl, derived from measurements (three are those of functionals that match molecular beams, one of them RPBE), the mean absolute error was 0.41 eV (46% of the mean size) in rev-vdW-DF2, 0.50 (55%) in r²SCAN+rVV10, 0.35 (39%) in optB88-vdW and 0.16 (18%) in RPBE. On average rev-vdW-DF2 put the 7 from the gas 0.56 eV (77%) too low, the 5 splittings on the surface 0.29 eV (31%) too low and the 3 recombinations 0.28 eV (22%) too high. In rev-vdW-DF2, 29 differences between them of over 0.2 eV (0.87 on average) were 58% off, and 86% had the right sign. So rev-vdW-DF2 missed our pass mark (0.2 eV and 25%, with differences under 50% off and 85% right in sign). RPBE met it. Trends between faces are barely tested. No measured case had a halogen, a precursor or a large ligand, or was on Mo or a silicide.", "A random 162 steps were searched again on PET-MAD alone, about three times as hard and from another seed. In rev-vdW-DF2 its top was over 0.1 eV lower (about 14% of a typical barrier) in 24, and that much higher in 11. Only 10 of the lower ones were converged saddles that lead to the products, and those were at most 0.5 eV lower.", "As a test of the program alone, VASP made r²SCAN+rVV10 single points on the same structures for 1099 steps of smaller fragments without spin. Its barriers differed from our DFT code's by a mean 0.004 eV (0.6% of their mean size), and by at most 0.03."], "outcome": "The top is a saddle that was converged on DFT's forces, with a negative curvature along its mode. DFT relaxations from its two sides gave the structures before and after it. Those could stop at 0.05 eV/Å, so either may be a shelf and no true minimum.", "top_above_the_reactants_eV": {"rev-vdW-DF2": 0.27, "r²SCAN+rVV10": 0.38, "optB88-vdW": 0.28, "RPBE": 0.34, "range": "0.11 eV, 35% of their mean size (0.11 eV without RPBE)"}, "top_above_the_free_molecule_eV": {"rev-vdW-DF2": -2.45, "r²SCAN+rVV10": -2.26, "optB88-vdW": -2.4, "RPBE": -0.39, "range": "2.06 eV, 110% of their mean size (0.19 eV without RPBE)", "signs": "agree"}, "reaction_energy_eV": {"rev-vdW-DF2": -0.57, "r²SCAN+rVV10": -0.5, "optB88-vdW": -0.55, "RPBE": -0.38, "range": "0.19 eV, 38% of their mean size (0.07 eV without RPBE)", "signs": "agree"}, "rates": {"about": "By transition-state theory, at kT/h over the highest in free energy of the top and the two sides, with no tunnelling, diffusion or count of equivalent paths. Where two fragments meet, a constant is per site, and is to be multiplied by both coverages. The adsorbate's atoms vibrate harmonically on a rigid slab, with imaginary modes and those under 50 cm⁻¹ raised to that, which understates the entropy of what is loosely bound.", "°C": [200, 300, 400], "forward": {"rev-vdW-DF2_zero_point_change_to_the_top_eV": -0.02, "rev-vdW-DF2_prefactor_over_the_top_at_300_°C_per_s": "3.4e+12", "log10_rate_constant_per_s": {"rev-vdW-DF2": [9.8, 10.3, 10.7], "r²SCAN+rVV10": [8.6, 9.3, 9.8], "optB88-vdW": [9.7, 10.2, 10.6], "RPBE": [9.0, 9.7, 10.1], "range": [1.2, 1.0, 0.9], "range_without_RPBE": [1.2, 1.0, 0.9]}}, "backward": {"rev-vdW-DF2_zero_point_change_to_the_top_eV": 0.0, "rev-vdW-DF2_prefactor_over_the_top_at_300_°C_per_s": "2.5e+12", "log10_rate_constant_per_s": {"rev-vdW-DF2": [3.5, 5.0, 6.1], "r²SCAN+rVV10": [3.0, 4.6, 5.8], "optB88-vdW": [3.7, 5.2, 6.3], "RPBE": [4.8, 6.1, 7.1], "range": [1.8, 1.5, 1.3], "range_without_RPBE": [0.7, 0.6, 0.5]}}, "from_the_gas": {"about": "Of an ideal gas that is trapped at every collision, and then either leaves or takes this step, on 15 sites a nm².", "collisions_per_site_and_s_at_10_Pa": [3500.0, 3200.0, 2900.0], "log10_chance_per_collision": {"rev-vdW-DF2": [0.0, 0.0, 0.0], "r²SCAN+rVV10": [0.0, 0.0, 0.0], "optB88-vdW": [0.0, 0.0, 0.0], "RPBE": [-1.2, -1.7, -2.1], "range": [1.2, 1.7, 2.1], "range_without_RPBE": [0.0, 0.0, 0.0]}}}, "in_rev-vdW-DF2": {"apart": {"SiI4*": "Si to 1 Si; I to 2 Mo (×2)", "I*": "I to 2 Mo", "SiI3*": "I to 2 Mo (×2); Si to 1 Si"}, "along_the_path": {"before": {"eV_against_the_top_on_the_structures_mesh": -0.26, "parting_Si2–I5_Å": 2.58, "bonded": "Si to 1 Si; I to 2 Mo (×2)"}, "top": {"eV_against_the_top_on_the_structures_mesh": 0.0, "parting_Si2–I5_Å": 3.23, "bonded": "Si to 1 Si; I to 2 Mo (×2); I to 1 Si"}, "after": {"eV_against_the_top_on_the_structures_mesh": -0.11, "parting_Si2–I5_Å": 4.15, "bonded": "Si to 1 Si; I to 2 Mo (×2); I to 1 Si"}}, "at_the_top": {"bonds_to_the_slab_Å": {"Si2–Si(s)": [2.56], "I3–Mo(s)": [2.81, 2.81], "I4–Mo(s)": [2.82, 2.84], "I5–Si(s)": [2.71]}, "own_bonds_Å": {"I1–Si2": 2.61, "Si2–I3": 2.81, "Si2–I4": 2.85}, "bader_charge_e": -0.72, "bader_charges_e": {"I1": -0.39, "Si2": 0.6, "I3": -0.28, "I4": -0.29, "I5": -0.36}, "work_function_eV": {"clean": 4.92, "with_it": 4.68}, "d_band_centre_of_the_bonded_atoms_when_clean_eV": -0.32, "largest_move_of_a_slab_atom_Å": 0.16, "wavenumbers_cm-1": "26i 33 38 44 59 61 82 88 89 94 117 122 174 186 254", "structure_Å": "I1 0.00 0.00 2.98; Si2 1.55 1.64 1.66; I3 3.61 -0.27 1.50; I4 -0.51 3.60 1.54; I5 4.01 3.46 2.68; Si(s) 1.51 1.66 -0.90; Mo(s) 4.25 0.97 -0.93; Mo(s) 2.39 -1.00 -0.93; Mo(s) 0.62 4.35 -0.92; Mo(s) -1.21 2.35 -0.91; Si(s) 4.73 3.35 0.06"}}, "doubts": ["Some of these results are doubtful; see the notes after them."], "notes_on_the_results": {"doubts": ["On PET-MAD the molecule broke as it landed in 31 of 112 tries, so it probably also has a faster way to split than this one."]}, "run_times": ["a search for a fragment's poses with the learned potential PET-MAD (59 atoms): 1,474 s on 16 vCPUs (Intel Xeon).", "a search for a step's saddles with the learned potential PET-MAD (59 atoms): 680 s on 16 vCPUs (AMD EPYC).", "rev-vdW-DF2 search for a saddle and its ends in our DFT code, with the learned potential PET-MAD choosing the steps, 2 runs (59 atoms): 378 to 512 s each on 16 vCPUs (AMD EPYC, Intel Xeon).", "rev-vdW-DF2 relaxation of a slab in our DFT code (54 atoms): 20 s on 16 vCPUs (AMD EPYC).", "rev-vdW-DF2 single point on a slab in our DFT code, with a search for lower electronic states, 3 runs (54 to 59 atoms): 14 to 268 s each on 16 vCPUs (AMD EPYC, Intel Xeon).", "r²SCAN+rVV10 single point on a slab in our DFT code, with a search for lower electronic states, 2 runs (54 to 59 atoms): 105 to 281 s each on 16 vCPUs (Intel Xeon).", "optB88-vdW single point on a slab in our DFT code, with a search for lower electronic states, 2 runs (54 to 59 atoms): 19 to 78 s each on 16 vCPUs (AMD EPYC, Intel Xeon).", "RPBE single point on a slab in our DFT code, with a search for lower electronic states, 2 runs (54 to 59 atoms): 16 to 20 s each on 16 vCPUs (AMD EPYC).", "searches for saddles and their ends with a learned potential, and not DFT (59 atoms): 37 s on one shared H100.", "rev-vdW-DF2 force constants of an adsorbate by finite differences in our DFT code (59 atoms): 204 s on 16 vCPUs (AMD EPYC)."]}